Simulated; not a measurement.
{"formula": "Cu2C3S3", "space_group": "P-1", "property": "band gap", "method": {"name": "HSE06, without phonons or spin–orbit coupling", "program": "dft", "known_error": "In our tests HSE06 closed several narrow gaps, of up to 0.3 eV, and an optical one of 0.75 eV. A zero can also be false where the real crystal has a lower symmetry."}, "notes": ["The calculation keeps the crystal's symmetry, so it could miss a gap that needs orbitals or charges to order, or atoms to pair.", "The remaining notes are on the crystal's structure and ground state.", "r²SCAN puts Cu's and Ag's filled d levels too high, so such a compound's gap is typically 0.6 to 1.1 eV too narrow, and can close."], "values": {"band_gap_eV": 0.0}, "structure": {"cell": {"a": 3.879, "b": 8.238, "c": 8.32, "alpha": 63.41, "beta": 83.71, "gamma": 83.51}, "sites": [["Cu", "1a", 0, 0, 0], ["Cu", "1f", 0.5, 0, 0.5], ["Cu", "2i", 0.2029, 0.6294, 0.476], ["C", "2i", 0.3063, 0.5927, 0.0901], ["C", "2i", 0.3807, 0.6832, 0.9039], ["C", "2i", 0.4291, 0.4109, 0.1848], ["S", "2i", 0.0438, 0.7063, 0.1982], ["S", "2i", 0.2357, 0.9118, 0.7845], ["S", "2i", 0.3566, 0.2993, 0.4208]], "relaxed_in": "r²SCAN", "starting_structure": "a calculated one from the Open Quantum Materials Database"}, "ground_state": {"method": "r²SCAN", "program": "dft", "energy_above_hull_meV_per_atom": 176, "band_gap_eV": 0.0, "magnetic_order": "none"}, "notes_on_the_results": {"notes": ["The valence and conduction bands overlap, by at least 0.29 eV."]}, "run_times": {"this_property": ["HSE06 single point with band energies (16 atoms, 63 k-points, bands at 10 k-points): 3.8 min on 16 vCPUs (Intel Xeon).", "HSE06 single point (16 atoms, 63 k-points): 2.3 min on 16 vCPUs (Intel Xeon).", "Together these used 98 vCPU-minutes."]}}